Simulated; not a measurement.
{"formula": "CsNaHfO3", "space_group": "Cmcm", "property": "phonon spectrum", "method": {"name": "harmonic phonons by finite displacements in r²SCAN", "program": "The DFT code for the forces and phonopy 4.13 for the interpolation, with our own scripts for the force constants and sums", "known_error": "In our tests of r²SCAN on insulators without moments, the highest optical frequency at Γ, without any longitudinal shift, was typically 1.3% from the measured one (91 crystals) and the entropy at 298 K 1.2% (62), with nine in ten within about 6 and 4%, but one soft polar mode was 30% too low."}, "notes": ["The force constants are from frozen waves at 6 distinct wavevectors, on a superlattice that is at least 11 Å across.", "The LO–TO splitting is from Born charges and ε∞ found by perturbation theory with r²SCAN.", "The optical frequencies at Γ are without the shift of the longitudinal modes.", "The sums over the modes are given whether or not the crystal survives to each temperature, and leave out anharmonicity and thermal expansion.", "An instability between the calculated wavevectors could be missed, as could a weak one to a uniform strain.", "The Debye temperature is that of a Debye spectrum with the same mean frequency, and can lie far from the usual one, which rests on the sound waves.", "The dispersion's lines are in the reciprocal axes of the conventional cell, and run from Γ up to the wave that doubles the primitive cell. A point with * is interpolated, which is least sure for the lowest branches, and can make a real mode imaginary. At ζ = 0 the longitudinal modes have their shift for that direction.", "Wavevectors q are in the reciprocal axes of the conventional cell. After ≡ comes the shortest equivalent one.", "The values leave out spin–orbit coupling.", "The remaining notes are on the crystal's structure and ground state.", "The gap in r²SCAN is typically 20 to 30% too narrow, by our tests."], "structure": {"cell": {"a": 6.138, "b": 11.51, "c": 5.897}, "sites": [["Cs", "4c", 0, 0.2306, 0.25], ["Na", "4c", 0, 0.9252, 0.25], ["Hf", "4c", 0, 0.5529, 0.25], ["O", "4c", 0, 0.7179, 0.25], ["O", "8e", 0.2821, 0, 0]], "relaxed_in": "r²SCAN", "starting_structure": "a calculated one, made by putting other elements into a structure from the Materials Project or the Crystallography Open Database and relaxing it with the learned potential PET-OMat"}, "values": {"has_imaginary_modes": false, "highest_frequency_cm-1": 744, "optical_frequencies_at_gamma_cm-1": [43, 64, 74, 77, 79, 83, 120, 146, 152, 154, 158, 178, 186, 193, 194, 201, 211, 212, 225, 281, 285, 292, 333, 360, 414, 453, 454, 487, 538, 586, 613, 707, 716], "highest_longitudinal_frequency_at_gamma_cm-1": 744, "frequencies_at_zone_boundary_cm-1": {"q = (0, 0, 1/2)": [30, 30, 55, 55, 74, 74, 85, 85, 102, 102, 166, 166, 171, 171, 174, 174, 204, 204, 204, 204, 257, 257, 263, 263, 325, 325, 409, 409, 482, 482, 566, 566, 590, 590, 708, 708], "q = (1/2, 1/2, 0)": [35, 48, 60, 61, 72, 77, 78, 80, 98, 109, 137, 143, 169, 170, 177, 189, 198, 198, 202, 205, 217, 260, 274, 296, 328, 330, 356, 449, 455, 494, 516, 531, 577, 620, 714, 723], "q = (1, 0, 0) ≡ (0, 1, 0)": [41, 43, 50, 59, 61, 64, 73, 84, 88, 118, 149, 149, 152, 167, 177, 183, 187, 195, 201, 205, 217, 239, 271, 273, 300, 348, 360, 414, 453, 454, 487, 538, 604, 643, 719, 740], "q = (1, 0, 1/2) ≡ (0, 1, 1/2)": [54, 54, 61, 61, 77, 77, 93, 93, 99, 99, 161, 161, 172, 172, 175, 175, 205, 205, 211, 211, 238, 238, 252, 252, 340, 340, 410, 410, 482, 482, 549, 549, 580, 580, 721, 721], "q = (1/2, 1/2, 1/2)": [58, 58, 68, 68, 72, 72, 91, 91, 103, 103, 156, 156, 164, 164, 198, 198, 202, 202, 212, 212, 241, 241, 280, 280, 339, 339, 436, 436, 516, 516, 521, 521, 568, 568, 713, 713]}, "dispersion_cm-1": {"(ζ, 0, 0)": {"ζ = 0": [0, 0, 0, 43, 63, 74, 77, 79, 89, 120, 146, 152, 154, 158, 178, 186, 193, 194, 201, 211, 218, 265, 281, 285, 292, 333, 359, 414, 453, 487, 538, 556, 586, 613, 707, 716], "ζ = 1/2*": [28, 45, 64, 67, 69, 75, 78, 84, 97, 110, 137, 144, 163, 169, 177, 191, 197, 199, 204, 206, 210, 275, 279, 296, 309, 337, 357, 449, 455, 494, 516, 532, 589, 612, 712, 721], "ζ = 1": [41, 43, 50, 59, 61, 64, 73, 84, 88, 118, 149, 149, 152, 167, 177, 183, 187, 195, 201, 205, 217, 239, 271, 273, 300, 348, 360, 414, 453, 454, 487, 538, 604, 643, 719, 740]}, "(0, ζ, 0)": {"ζ = 0": [0, 0, 0, 43, 63, 74, 77, 83, 94, 120, 146, 152, 154, 158, 178, 186, 194, 201, 206, 211, 212, 225, 281, 285, 292, 358, 359, 414, 453, 454, 487, 538, 586, 655, 716, 744], "ζ = 1/2*": [27, 27, 46, 51, 64, 66, 73, 85, 87, 119, 150, 151, 153, 165, 177, 185, 191, 193, 206, 208, 214, 228, 276, 281, 297, 353, 360, 414, 453, 454, 487, 538, 594, 649, 717, 742], "ζ = 1": [41, 43, 50, 59, 61, 64, 73, 84, 88, 118, 149, 149, 152, 167, 177, 183, 187, 195, 201, 205, 217, 239, 271, 273, 300, 348, 360, 414, 453, 454, 487, 538, 604, 643, 719, 740]}, "(0, 0, ζ)": {"ζ = 0": [0, 0, 0, 43, 63, 74, 79, 81, 83, 120, 146, 152, 158, 158, 183, 186, 193, 194, 201, 211, 212, 225, 281, 285, 298, 333, 414, 453, 454, 487, 538, 577, 586, 613, 707, 716], "ζ = 1/4*": [14, 30, 40, 60, 68, 71, 82, 88, 93, 115, 131, 163, 163, 165, 183, 193, 197, 202, 208, 210, 213, 237, 279, 280, 312, 328, 409, 428, 472, 486, 548, 577, 584, 605, 707, 712], "ζ = 1/2": [30, 30, 55, 55, 74, 74, 85, 85, 102, 102, 166, 166, 171, 171, 174, 174, 204, 204, 204, 204, 257, 257, 263, 263, 325, 325, 409, 409, 482, 482, 566, 566, 590, 590, 708, 708]}}, "density_of_states": {"bin_width_cm-1": 40, "percent_of_modes": [2, 16, 10, 5, 15, 11, 6, 3, 4, 1, 4, 3, 4, 4, 4, 2, 0, 4, 1]}, "mean_frequency_cm-1": 270, "mean_frequency_by_element_cm-1": {"Cs": 72, "Na": 189, "Hf": 167, "O": 397}, "debye_temperature_of_the_mean_frequency_K": 517, "widest_gap_cm-1": 52, "branch_groups": [{"branches": 10, "range_cm-1": [0, 120], "kinetic_energy_percent": {"Cs": 58, "Hf": 31}}, {"branches": 24, "range_cm-1": [128, 655], "kinetic_energy_percent": {"O": 64, "Na": 24, "Hf": 12}}, {"branches": 2, "range_cm-1": [707, 744], "kinetic_energy_percent": {"O": 95}}], "zero_point_energy_meV_per_atom": 50.1, "vibrational_free_energy_meV_per_atom": {"50 K": 50, "100 K": 46, "200 K": 30, "298 K": 6, "600 K": -109, "1000 K": -318}, "vibrational_entropy_J_per_K_mol_atoms": {"50 K": 3.6, "100 K": 9.7, "200 K": 20.2, "298 K": 28.0, "600 K": 43.7, "1000 K": 56.1}, "isochoric_heat_capacity_J_per_K_mol_atoms": {"50 K": 6.1, "100 K": 11.9, "200 K": 18.1, "298 K": 20.9, "600 K": 23.7, "1000 K": 24.5}, "isochoric_specific_heat_at_298_K_J_per_g_K": 0.328, "mean_on_site_force_constant_N_per_m": {"Cs": 47, "Na": 50, "Hf": 494, "O": 180}, "rms_displacement_along_one_axis_at_298_K_Å": {"Cs": 0.121, "Na": 0.114, "Hf": 0.08, "O": 0.107}, "rms_displacement_along_one_axis_at_0_K_Å": {"Cs": 0.044, "Na": 0.065, "Hf": 0.03, "O": 0.061}, "rms_displacement_by_axis_at_298_K_Å": {"Cs": {"a": 0.12, "b": 0.129, "c": 0.115}, "Na": {"a": 0.112, "b": 0.113, "c": 0.119}, "Hf": {"a": 0.085, "b": 0.084, "c": 0.07}, "O": {"a": 0.103, "b": 0.12, "c": 0.098}}}, "ground_state": {"method": "r²SCAN", "program": "dft", "energy_above_hull_meV_per_atom": 34, "magnetic_order": "none"}, "notes_on_the_results": {"notes": ["The zone's boundary is listed only where a wave doubles the cell. The softest mode there has 51% of its kinetic energy on Cs, 31% on Hf and 14% on O, and moves the atoms mostly along a."]}, "run_times": {"this_property": ["r²SCAN single point, 51 runs: from 13 s (12 atoms, 48 k-points) to 56 s (24 atoms, 24 k-points) on 4 vCPUs (Intel Xeon), summing to 34 min.", "r²SCAN DFPT permittivity and Born charges with their ground state (12 atoms, 48 k-points, further k-points of its own for the field's response): 14 s on 16 vCPUs (Intel Xeon).", "phonopy, phonon spectrum and thermal properties from given force constants (12 atoms): 6 s on 4 vCPUs (Intel Xeon).", "phonopy, phonon density of states from given force constants (12 atoms): 4 s on 4 vCPUs (Intel Xeon).", "phonopy, phonon dispersion from given force constants (12 atoms): 2 s on 4 vCPUs (Intel Xeon).", "Together these used 2.3 vCPU-hours."]}}